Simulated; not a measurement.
{"formula": "Sr2CoFeO6", "space_group": "I4/mmm", "property": "orbital make-up of the electronic states", "method": {"name": "r²SCAN+U (U = 2.3 eV on Co and 2.5 eV on Fe), with Löwdin's projections of the states", "program": "our DFT code", "known_error": "In our tests on eleven compounds of Cr to Ni, VASP's U, which acts on other orbitals than our DFT code's, gave the d states 1 to 9 points more of the valence edge, in one made the lowest empty state another band's, and moved the d states' centre up by up to 0.4 eV and the anion's p down by up to 0.6 in the five where those were compared, while another choice of orbitals often changes a share by 10 to 60% of itself."}, "notes": ["Our DFT code projects the states on free atoms' orbitals, made orthogonal by Löwdin's method, and our own script averages over energy, so counts and shares are approximate.", "A shell's centre is the mean energy of the middle 80% of its filled states, over all its element's atoms, and its marks are the means around their 10% and 90% points. Its count includes its share of the bonds, so a formally empty shell has one too.", "What a shell has below the lowest energy that is counted, as in the 2s bands of N, O and F, is left out, so its count can be short.", "Energies are from the Fermi level, and states are counted down to −12 eV. A shell may have gaps between its marks, so its centre is a mean and needn't be a level. Weight in a distant band can pull a mark far out, and the centre too.", "The U lowers the filled states of the shell that it acts on and raises the empty ones, so these figures depend on its size.", "Densities of states are of both spins, and are converged to about 5%, except beside narrow peaks and in dips. Those at the Fermi level are averaged over about 0.1 eV, so beside a steep edge they take in its tail.", "The rest of the states lies in shells that aren't named, such as most elements' outer s, or in no orbital, as between the atoms. Most metals' empty p shells aren't projected on, so their neighbours' counts and shares take in part of that weight.", "The empty d shell of Sr is projected on for the shares, and not for the counts.", "The d shell of Sr is wide enough to take in part of the neighbours' states, so its weight at the Fermi level can be too high.", "The remaining notes are on the crystal's structure and ground state.", "r²SCAN+U can choose the wrong magnetic order, or give one to a crystal that really has none.", "With a U, an order of the d orbitals can distort a crystal far more than it really does."], "caution": "The crystal's structure or ground state is in some doubt; see the notes after the results.", "values": {"filled_shells": {"Co 3d": {"electrons_per_atom": 6.8, "centre_eV": -5.02, "lower_mark_eV": -7.1, "upper_mark_eV": -1.6}, "Fe 3d": {"electrons_per_atom": 5.6, "centre_eV": -5.76, "lower_mark_eV": -7.1, "upper_mark_eV": -2.1}, "O 2p": {"electrons_per_atom": 5.1, "centre_eV": -2.53, "lower_mark_eV": -5.6, "upper_mark_eV": -0.7}}, "states_at_the_fermi_level_per_eV_per_atom": 0.12, "mean_states_per_eV_per_atom_in_ranges_from_the_fermi_level": {"−1.5 to 0 eV": 0.76, "−0.3 to 0 eV": 0.21, "0 to 0.3 eV": 0.08, "0 to 1.5 eV": 0.22}, "shares_at_the_fermi_level_percent": {"O 2p": 78, "Fe 3d": 9, "Co 3d": 8, "Sr 4d": 1, "the rest": 4}, "states_at_the_fermi_level_per_eV_per_atom_of_its_element": {"Sr 4d": 0.003, "Co 3d": 0.095, "Fe 3d": 0.1, "O 2p": 0.15}}, "structure": {"cell": {"a": 5.492, "c": 7.559}, "sites": [["Sr", "4d", 0, 0.5, 0.25], ["Co", "2a", 0, 0, 0], ["Fe", "2b", 0, 0, 0.5], ["O", "4e", 0, 0, 0.2368], ["O", "8h", 0.2592, 0.2592, 0]], "relaxed_in": "r²SCAN+U (U = 2.3 eV on Co and 2.5 eV on Fe)", "starting_structure": "a calculated one from the Materials Project"}, "ground_state": {"method": "r²SCAN+U", "program": "our DFT code", "energy_above_hull_meV_per_atom": 32, "magnetic_order": "ferromagnetic"}, "notes_on_the_results": {"notes": ["Within 1.5 eV of the Fermi level the density of states, per eV and atom and averaged over about 0.1 eV, is highest (1.14) at −1.15 eV. It stays above half of that from −2.28 to −0.38 eV, which reaches beyond those 1.5 eV. Within 1.5 eV of the Fermi level it is lowest (0.074) at +0.20 eV.", "The remaining notes are on the crystal's structure and ground state.", "The crystal's relaxation began in space group Cm with 20 atoms in the primitive cell, and ended within 0.03 Å of the higher symmetry of space group I4/mmm.", "The electrons with a U may settle in several states, and this is the lowest that a search found in this cell.", "The crystal comes out as a metal with its U, which suits insulators: a U favours moments, and an order of charges or orbitals that would open a gap can be missed."]}, "run_times": {"this_property": ["Our DFT code, r²SCAN+U single point with density of states, 2 runs (80 atoms, 84 k-points, 360-point k-mesh for the density of states, spin-polarised): 32 to 43 min each on 32 vCPUs.", "Of these, the runs added for the analysis of the shells (methods run: r²SCAN+U) used 17 vCPU-hours.", "Of these, the runs added for the analysis of the Fermi level (methods run: r²SCAN+U) used 23 vCPU-hours.", "A calculation may also rest on runs that weren't added for it."]}}